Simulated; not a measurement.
{"title": "Co-reactant's ligand exchange, on amorphous InGaZnO₄ with 6.9 OH per nm²: first Ti(NMe₂)₄ binds at O–H and loses NMe₂ as HNMe₂; and in this step H₂O replaces the grafted group's NMe₂ with OH, releasing HNMe₂", "sort": "co-reactant's ligand exchange", "process": "Steps of this sort occur in a co-reactant's half-cycle of atomic layer deposition. These molecules and this surface are one of many combinations that were calculated for comparison, and need not be a working process.", "equation": "O–Ti(NMe₂)₃* + H₂O → O–Ti(NMe₂)₂(OH)* + HNMe₂", "notation": "A star marks what is bound to the surface. The atoms before a grafted atom count the surface's hydrogens that its ligands have taken, and it may be bonded to more. NMe₂ is dimethylamido.", "surface": "amorphous InGaZnO₄ with 6.9 OH per nm², carrying the product of O–H* + Ti(NMe₂)₄ → O–Ti(NMe₂)₃* + HNMe₂. Its Ti atom is bonded to two O of the face's own", "molecules": ["Ti(NMe₂)₄, tetrakis(dimethylamido)titanium (TDMAT)", "H₂O, water", "HNMe₂, dimethylamine"], "series": [{"series": "on several surfaces: first Ti(NMe₂)₄ binds at X–H and loses NMe₂ as HNMe₂; and in this step H₂O replaces the grafted group's NMe₂ with OH, releasing HNMe₂", "what_changes": "the surface", "here": "amorphous InGaZnO₄ with 6.9 OH per nm²"}, {"series": "on amorphous InGaZnO₄ with 6.9 OH per nm²: first M(NMe₂)₄ binds at O–H and loses NMe₂ as HNMe₂; and in this step H₂O replaces the grafted group's NMe₂ with OH, releasing HNMe₂", "what_changes": "the central atom M", "here": "Ti"}, {"series": "on amorphous InGaZnO₄ with 6.9 OH per nm²: first TiL₄ binds at O–H and loses L as HL; and in this step H₂O replaces the grafted group's L with OH, releasing HL", "what_changes": "the ligand L", "here": "NMe₂"}], "method": {"slab": "The slab was cut from a glass that the learned potential PET-MAD-S 1.6 quenched from the melt, and that r²SCAN+rVV10 relaxed to zero stress. Its lower part is held, and carries three split water molecules. That potential placed the water, and annealed the slab, and r²SCAN+rVV10 then chose among several forms. This is one patch of 1.2 nm² of one glass, whose sites differ from each other and from other patches'. For this record DFT relaxed all but the 49 held atoms of the slab's 132 (Ga₁₂In₁₂TiZn₁₂C₆H₃₁N₃O₅₅), in a periodic cell of 10.83 by 10.76 Å at 88° (1.16 nm²) that is 30 Å high.", "dft": "Plane-wave PAW DFT in our DFT code, with a cutoff of 540 eV (around which the plane waves fade out), the Γ point alone, Gaussian smearing of 0.01 eV and a dipole correction. Each gas is one molecule in a box, at the same cutoff. Structures were converged on r²SCAN+rVV10's own forces, to 0.03 eV/Å unless a doubt says otherwise, by our optimiser, in which a learned potential only chooses the next point. Each energy is then a single point with a search for lower electronic states, magnetic ones included. The values in HSE06-D3(BJ), rev-vdW-DF2, RPBE and ωB97M-V are such single points on r²SCAN+rVV10's structures, and not those methods' own minima or saddles. RPBE has no dispersion term, so can put a state that dispersion binds, as it does a large adsorbed molecule, far too high.", "search": "Paths were searched with the potential PET-MAD (PET-MAD-S 1.6, learned from r²SCAN without spin), with D3(BJ) added. From 5 choices of reacting atoms it relaxed 204 poses with the bonds half made, tried to climb from 32 of them to saddles, and drove the bonds from 20 other starts, and found 31 paths, repeats included. The choices were of these sorts: at the grafted Ti, with the molecule's hydrogen going straight to the NMe₂; at the grafted Ti, with the molecule's proton passed on by an OH bonded to one In and one Zn; at the grafted Ti, with the molecule's proton passed on by an OH bonded to one Ga. A second learned potential made 152 further searches for saddles and relaxed 200 poses of the adsorbed gas. 4 of the lowest paths were then tried in DFT. The record gives one that runs downhill from the gas if there is one, and otherwise the lowest, preferring those without side reactions. Each saddle has a negative curvature in DFT, and was followed down on both sides. A lower path, or another reaction altogether, may exist. Any barrier between the gas and the path's start wasn't searched for in DFT.", "zero_point_terms": "They are harmonic, from the vibrations of 17 atoms at and around the reacting bonds, with all the others held. Each is for r²SCAN+rVV10's own states, and needn't suit a method whose value is between others.", "warnings": "The optimiser's points go through the program's interface for dynamics, which can warn of a trajectory's energy whenever the search jumps to an unrelated structure. A real change of electronic state at a given structure shows against its single point, and is then listed as a doubt."}, "known_errors": ["This sort of step missed our check against measurements. Against 4 measured apparent activation energies, of silanes with silica's OH and of water with Al–CH₃, with zero-point terms added, r²SCAN+rVV10 was off by 0.27 eV on average (31% of their mean size), and too low in 2. On the same structures the error was 0.26 eV (30%) in HSE06-D3(BJ), 0.28 eV (33%) in rev-vdW-DF2, 0.48 eV (56%) in RPBE. Of 5 differences over 0.3 eV between those cases, r²SCAN+rVV10 had the right sign in 3, and was off by 0.45 eV (55%) on average. One reference was measured in supercritical CO₂, and one is our slope through two measured rates. No barrier of a metal precursor, or on a nitride, was checked. As a rough test of energies, one molecule's ligand exchanges in r²SCAN+rVV10 released this share of a whole cycle's measured heat, which includes the film's condensation: 72% for Al₂O₃.", "In 97 random steps of this kind, searched with one potential, a second search with twice the tries found a path more than 0.1 eV lower, or one with no barrier, in 16, where barriers averaged 0.9 eV. Three slower ones hadn't ended, and neither search can find a mechanism that wasn't among its routes.", "On our structures, mostly of non-metals, VASP's single points repeated 133 of r²SCAN+rVV10's barriers to 0.008 eV on average (1% of their mean size), and 159 reaction energies to 0.012 eV (1%). A finer k-mesh moved such values by under 0.01 eV on average (under 1%), and by 0.17 eV at most.", "Energies are electronic ones, extrapolated to no smearing, with no zero-point, thermal or entropy terms and no spin–orbit coupling. They hold for this slab and coverage, and the slab's size wasn't varied for this case."], "doubts": ["Some of these results are doubtful; see the notes after them."], "reacting_bonds": {"site_and_mechanism": "at the grafted Ti, with the molecule's hydrogen going straight to the NMe₂", "bonds_to_form": ["H134–N125", "Ti105–O133"], "bonds_to_break": ["O133–H134"], "bonds_free_to_break_or_stay": ["Ti105–N125"]}, "outcome": "Two saddles were found on the path. The path's largest rise is from the adsorbed complex to the products apart.", "values": [{"quantity": "barrier", "definition": "The energy of saddle 1 less that of the adsorbed complex. It's the path's largest rise from a minimum to a later saddle. The path itself starts 0.70 eV above the latter, and no barrier between those two was calculated.", "eV": {"r²SCAN+rVV10": 0.71, "HSE06-D3(BJ)": 0.83, "rev-vdW-DF2": 0.75, "RPBE": 0.82}, "agreement": "The slab's 3 methods with dispersion span 0.12 eV, or 17% of r²SCAN+rVV10's value.", "zero_point_term_to_add_eV": {"r²SCAN+rVV10": -0.07}}, {"quantity": "saddle's energy from the gas", "definition": "The energy of saddle 1 less that of the reactants apart. It's negative where the saddle lies below the gas's level.", "eV": {"r²SCAN+rVV10": -0.3, "HSE06-D3(BJ)": -0.14, "rev-vdW-DF2": -0.17, "RPBE": 0.46}, "agreement": "The slab's 3 methods with dispersion agree on the sign, and span 0.16 eV, or 53% of r²SCAN+rVV10's value. RPBE, without dispersion, has the opposite sign to r²SCAN+rVV10.", "zero_point_term_to_add_eV": {"r²SCAN+rVV10": 0.04}}, {"quantity": "reverse barrier", "definition": "The energy of saddle 1 less that of intermediate 1. It's the largest such rise on the way back from the path's end.", "eV": {"r²SCAN+rVV10": 0.6, "HSE06-D3(BJ)": 0.66, "rev-vdW-DF2": 0.64, "RPBE": 0.7}, "agreement": "The slab's 3 methods with dispersion span 0.06 eV, or 10% of r²SCAN+rVV10's value.", "zero_point_term_to_add_eV": {"r²SCAN+rVV10": -0.14}}, {"quantity": "largest rise", "definition": "Each method's own largest rise from one state to a later one, between the reactants and the products, among the states that it calculated. In r²SCAN+rVV10 it's from the adsorbed complex to the products apart.", "eV": {"r²SCAN+rVV10": 1.06, "HSE06-D3(BJ)": 1.01, "rev-vdW-DF2": 0.87, "RPBE": 0.82}, "agreement": "The slab's 3 methods with dispersion span 0.19 eV, or 18% of r²SCAN+rVV10's value.", "zero_point_term_to_add_eV": {"r²SCAN+rVV10": -0.03}}, {"quantity": "adsorption energy", "definition": "The energy of the adsorbed complex less that of the reactants apart. It's negative where the gas binds, before it reacts. Only places near the reacting sites were searched.", "eV": {"r²SCAN+rVV10": -1.02, "HSE06-D3(BJ)": -0.97, "rev-vdW-DF2": -0.92, "RPBE": -0.36}, "agreement": "The slab's 3 methods with dispersion agree on the sign, and span 0.10 eV, or 10% of r²SCAN+rVV10's value. RPBE, without dispersion, has the same sign as r²SCAN+rVV10.", "zero_point_term_to_add_eV": {"r²SCAN+rVV10": 0.11}}, {"quantity": "reaction energy", "definition": "The energy of the products apart less that of the reactants apart. It's negative where the step releases energy. The surface after was relaxed from this path's end, and may not be in its lowest form.", "eV": {"r²SCAN+rVV10": 0.05, "HSE06-D3(BJ)": 0.04, "rev-vdW-DF2": -0.05, "RPBE": -0.55}, "agreement": "The slab's 3 methods with dispersion disagree on the sign, and span 0.10 eV. RPBE, without dispersion, has the opposite sign to r²SCAN+rVV10.", "zero_point_term_to_add_eV": {"r²SCAN+rVV10": 0.07}}, {"quantity": "reaction energy to the lowest product found", "definition": "The same equation's energy, to the lowest product of a separate search over sites and conformers, which a learned potential proposed and DFT relaxed. No path to that product was calculated. This case's series take this value. Its route or site, before it relaxed: at the grafted Ti, with the molecule's proton passed on by an OH bonded to one In and one Zn. In it O99 is bonded to H134, In63 and Zn75; Ti105 is bonded to O133, N125, O69, O82 and N116; O133 is bonded to H135 and Ti105; H134 is bonded to O99.", "eV": {"r²SCAN+rVV10": -0.64, "HSE06-D3(BJ)": -0.56, "rev-vdW-DF2": -0.59, "RPBE": -0.84}, "agreement": "The slab's 3 methods with dispersion agree on the sign, and span 0.08 eV, or 12% of r²SCAN+rVV10's value. RPBE, without dispersion, has the same sign as r²SCAN+rVV10."}, {"quantity": "reaction energy before anything leaves", "definition": "The energy of the path's end less that of the reactants apart.", "eV": {"r²SCAN+rVV10": -0.63, "HSE06-D3(BJ)": -0.41, "rev-vdW-DF2": -0.48, "RPBE": 0.17}, "agreement": "The slab's 3 methods with dispersion agree on the sign, and span 0.22 eV, or 35% of r²SCAN+rVV10's value. RPBE, without dispersion, has the opposite sign to r²SCAN+rVV10.", "zero_point_term_to_add_eV": {"r²SCAN+rVV10": 0.17}}, {"quantity": "desorption energy of what leaves", "definition": "The energy of the products apart less that of the path's end. It includes the surface's relaxation afterwards, and no barrier to it was searched for.", "eV": {"r²SCAN+rVV10": 0.67, "HSE06-D3(BJ)": 0.45, "rev-vdW-DF2": 0.43, "RPBE": -0.71}, "agreement": "The slab's 3 methods with dispersion agree on the sign, and span 0.24 eV, or 36% of r²SCAN+rVV10's value. RPBE, without dispersion, has the opposite sign to r²SCAN+rVV10.", "zero_point_term_to_add_eV": {"r²SCAN+rVV10": -0.1}}], "rate_constants": {"about": "log₁₀ of rates in s⁻¹ over one saddle at one site, by harmonic transition-state theory. Each takes its method's energies, and r²SCAN+rVV10's quantum vibrations of the atoms that the zero-point terms cover, with those under 50 cm⁻¹ raised to that. The spread is that of the methods with dispersion. It isn't the whole error, since tunnelling, other paths, anharmonic motion and the other atoms' entropy are left out. None is given where a barrier is too low for the theory, or from a molecule that the method binds by under 3kT. They haven't been checked against measurements, and aren't rates of growth or etching.", "tables": [{"of": "From the gas over saddle 1. It's for a free site and an ideal gas at 1 Torr, and holds while adsorbed molecules mostly desorb again. None is given where they would mostly fill the site. The products lie above this saddle, so the whole step can be far slower.", "rates": [{"celsius": 200, "log10_per_second": {"r²SCAN+rVV10": 4.6, "HSE06-D3(BJ)": 2.8, "rev-vdW-DF2": 3.2, "RPBE": -3.6}, "spread_in_decades": 1.8}, {"celsius": 300, "log10_per_second": {"r²SCAN+rVV10": 4.0, "HSE06-D3(BJ)": 2.6, "rev-vdW-DF2": 2.9, "RPBE": -2.7}, "spread_in_decades": 1.4}, {"celsius": 400, "log10_per_second": {"r²SCAN+rVV10": 3.7, "HSE06-D3(BJ)": 2.4, "rev-vdW-DF2": 2.7, "RPBE": -2.1}, "spread_in_decades": 1.3}]}, {"of": "From the adsorbed complex over saddle 1. The molecule can desorb instead, so this doesn't rank gases by how readily they react. The products lie above this saddle, so the whole step can be far slower.", "rates": [{"celsius": 100, "log10_per_second": {"r²SCAN+rVV10": 3.4, "HSE06-D3(BJ)": 1.9, "rev-vdW-DF2": 2.9, "RPBE": 2.0}, "spread_in_decades": 1.5}, {"celsius": 200, "log10_per_second": {"r²SCAN+rVV10": 5.3, "HSE06-D3(BJ)": 4.0, "rev-vdW-DF2": 4.9, "RPBE": 4.1}, "spread_in_decades": 1.3}, {"celsius": 300, "log10_per_second": {"r²SCAN+rVV10": 6.5, "HSE06-D3(BJ)": 5.4, "rev-vdW-DF2": 6.1, "RPBE": 5.5}, "spread_in_decades": 1.1}, {"celsius": 400, "log10_per_second": {"r²SCAN+rVV10": 7.3, "HSE06-D3(BJ)": 6.4, "rev-vdW-DF2": 7.0, "RPBE": 6.5}, "spread_in_decades": 0.9}]}, {"of": "Backwards from intermediate 1 over saddle 1. The molecule can desorb instead, so this doesn't rank gases by how readily they react.", "rates": [{"celsius": 100, "log10_per_second": {"r²SCAN+rVV10": 6.4, "HSE06-D3(BJ)": 5.6, "rev-vdW-DF2": 5.9, "RPBE": null}, "spread_in_decades": 0.8}, {"celsius": 200, "log10_per_second": {"r²SCAN+rVV10": 7.8, "HSE06-D3(BJ)": 7.1, "rev-vdW-DF2": 7.4, "RPBE": null}, "spread_in_decades": 0.7}, {"celsius": 300, "log10_per_second": {"r²SCAN+rVV10": 8.7, "HSE06-D3(BJ)": 8.1, "rev-vdW-DF2": 8.3, "RPBE": null}, "spread_in_decades": 0.6}, {"celsius": 400, "log10_per_second": {"r²SCAN+rVV10": 9.3, "HSE06-D3(BJ)": 8.8, "rev-vdW-DF2": 9.0, "RPBE": null}, "spread_in_decades": 0.5}]}]}, "states": {"about": "All of these are r²SCAN+rVV10's, unless a key names another method. An atom's number is its place in the cell, and a bonded neighbour is any atom within about 1.3 times the sum of the covalent radii, which at a saddle can be a mere contact. Energies count from the surface before the step, with any arriving gas far away. An imaginary wavenumber is from DFT's curvature along a direction that the optimiser's model gave, so its size is a lower limit. Stiff vibrations are the harmonic ones above 1300 cm⁻¹, of the atoms around the reacting bonds alone. A slab's gap and edges are those of the whole thin slab at its k-points, surface states and underside included, so they aren't the material's own. Where a molecule has no bound empty level, its LUMO is a state of its box. The dipole is the whole cell's, and is positive where its positive end is on top.", "in_order": [{"state": "the surface before the step", "is": "a minimum", "lengths_Å": {"Ti105–N125": 1.9}, "bonded_neighbours_Å": {"Ti105": "O82 1.90, O69 1.98, N125 1.90, N107 1.95, N116 2.23", "N125": "C126 1.45, C124 1.45, Ti105 1.90"}, "bader_charges_e": {"Ti105": 2.17, "N125": -1.18}, "gap_eV": {"r²SCAN+rVV10": 1.21, "HSE06-D3(BJ)": 2.1}, "band_edges_from_the_vacuum_eV": {"r²SCAN+rVV10": {"highest_filled": -4.85, "lowest_empty": -3.64}, "HSE06-D3(BJ)": {"highest_filled": -5.44, "lowest_empty": -3.34}}, "dipole_e_Å": -0.13}, {"state": "the arriving gas", "is": "a molecule of H₂O", "lengths_Å": {"O133–H134": 0.96}, "stiff_vibrations_per_cm": [1642, 3811, 3913], "bonded_neighbours_Å": {"O133": "H134 0.96, H135 0.96", "H134": "O133 0.96"}, "bader_charges_e": {"O133": -1.13, "H134": 0.57}, "homo_lumo_gap_eV": {"r²SCAN+rVV10": 7.22, "HSE06-D3(BJ)": 7.97}}, {"state": "the adsorbed complex", "is": "a minimum off the path, the lowest that was found with the gas whole, which may lie at another site", "energy_eV": -1.02, "lengths_Å": {"O133–H134": 0.99, "H134–O66": 1.68, "O133–H104": 1.7}, "bonded_neighbours_Å": {"O66": "H101 0.97, Ga81 1.85", "H104": "O76 1.00", "O133": "H135 0.97, H134 0.99", "H134": "O133 0.99"}, "bader_charges_e": {"O66": -1.27, "H104": 0.64, "O133": -1.24, "H134": 0.64, "sum over the atoms from the gas": -0.01}, "gap_eV": {"r²SCAN+rVV10": 1.17, "HSE06-D3(BJ)": 2.06}, "dipole_e_Å": -0.2}, {"state": "the path's start", "is": "a minimum", "energy_eV": -0.31, "lengths_Å": {"H134–N125": 1.73, "Ti105–O133": 3.39, "O133–H134": 1.02, "Ti105–N125": 2.0}, "other_bonds_since_the_reactants": "In63–O133 formed"}, {"state": "saddle 1", "is": "a saddle", "energy_eV": -0.3, "lengths_Å": {"H134–N125": 1.47, "Ti105–O133": 3.39, "O133–H134": 1.11, "Ti105–N125": 2.06}, "angles_deg": {"O133–H134–N125": 171, "Ti105–N125–H134": 92, "H134–O133–Ti105": 36, "N125–Ti105–O133": 49}, "imaginary_wavenumber_per_cm": 177, "bonded_neighbours_Å": {"Ti105": "O82 1.77, O69 1.94, N107 1.95, N125 2.06, N116 2.28", "N125": "C124 1.46, C126 1.46, Ti105 2.06", "O133": "H135 0.96, H134 1.11, In63 2.33", "H134": "O133 1.11"}, "bader_charges_e": {"Ti105": 2.17, "N125": -1.19, "O133": -1.22, "H134": 0.58}, "gap_eV": {"r²SCAN+rVV10": 1.58, "HSE06-D3(BJ)": 2.5}, "dipole_e_Å": 0.1, "other_bonds_since_the_reactants": "In63–O133 formed"}, {"state": "intermediate 1", "is": "a minimum", "energy_eV": -0.91, "lengths_Å": {"H134–N125": 1.03, "Ti105–O133": 3.44, "O133–H134": 1.81, "Ti105–N125": 2.24}, "bonded_neighbours_Å": {"Ti105": "O69 1.73, O82 1.90, N107 1.92, N125 2.24, N116 2.28", "N125": "H134 1.03, C124 1.47, C126 1.47, Ti105 2.24", "O133": "H135 0.96, In63 2.09", "H134": "N125 1.03"}, "bader_charges_e": {"Ti105": 2.17, "N125": -1.14, "O133": -1.23, "H134": 0.45}, "gap_eV": {"r²SCAN+rVV10": 1.53, "HSE06-D3(BJ)": 2.44}, "dipole_e_Å": -0.02, "other_bonds_since_the_reactants": "In63–O133 formed, and In63–O72 and O69–Ga84 parted"}, {"state": "saddle 2", "is": "a saddle", "energy_eV": -0.46, "lengths_Å": {"H134–N125": 1.02, "Ti105–O133": 2.63, "O133–H134": 2.3, "Ti105–N125": 2.24}, "angles_deg": {"O133–H134–N125": 103, "Ti105–N125–H134": 99, "H134–O133–Ti105": 63, "N125–Ti105–O133": 67}, "imaginary_wavenumber_per_cm": 53, "bonded_neighbours_Å": {"Ti105": "O82 1.75, O69 1.94, N107 1.95, N125 2.24, N116 2.26", "N125": "H134 1.02, C124 1.47, C126 1.48, Ti105 2.24", "O133": "H135 0.96, In63 2.16", "H134": "N125 1.02"}, "bader_charges_e": {"Ti105": 2.17, "N125": -1.09, "O133": -1.23, "H134": 0.4}, "gap_eV": {"r²SCAN+rVV10": 1.7, "HSE06-D3(BJ)": 2.63}, "dipole_e_Å": 0.25, "other_bonds_since_the_reactants": "In63–O133 formed"}, {"state": "the path's end", "is": "a minimum", "energy_eV": -0.63, "lengths_Å": {"H134–N125": 1.02, "Ti105–O133": 2.12, "O133–H134": 2.94, "Ti105–N125": 2.34}, "bonded_neighbours_Å": {"Ti105": "O82 1.79, O69 1.95, O133 2.12, N107 1.95, N116 2.32, N125 2.34", "N125": "H134 1.02, C124 1.47, C126 1.48, Ti105 2.34", "O133": "H135 0.96, Ti105 2.12, In63 2.28", "H134": "N125 1.02"}, "bader_charges_e": {"Ti105": 2.21, "N125": -1.07, "O133": -1.23, "H134": 0.36}, "gap_eV": {"r²SCAN+rVV10": 1.65, "HSE06-D3(BJ)": 2.58}, "dipole_e_Å": 0.32, "other_bonds_since_the_reactants": "In63–O133 formed"}, {"state": "the surface after the step", "is": "a minimum", "lengths_Å": {"Ti105–O133": 1.95}, "stiff_vibrations_per_cm": [3821], "bonded_neighbours_Å": {"Ti105": "O69 1.80, O82 1.85, O133 1.95, N107 1.91, N116 2.46", "O133": "H135 0.96, Ti105 1.95"}, "bader_charges_e": {"Ti105": 2.21, "O133": -1.22}, "gap_eV": {"r²SCAN+rVV10": 1.5, "HSE06-D3(BJ)": 2.44}, "band_edges_from_the_vacuum_eV": {"r²SCAN+rVV10": {"highest_filled": -5.06, "lowest_empty": -3.56}, "HSE06-D3(BJ)": {"highest_filled": -5.68, "lowest_empty": -3.24}}, "dipole_e_Å": -0.07}, {"state": "the leaving gas", "is": "a molecule of C₂H₇N", "lengths_Å": {"H134–N125": 1.01}, "bonded_neighbours_Å": {"N125": "H134 1.01, C124 1.45, C126 1.45", "H134": "N125 1.01"}, "bader_charges_e": {"N125": -1.03, "H134": 0.34}, "homo_lumo_gap_eV": {"r²SCAN+rVV10": 5.15, "HSE06-D3(BJ)": 5.6}}]}, "structures": {"about": "Positions in Å of the reacting groups and the atoms that hold them, with the vacuum along +z. The slab is periodic in its plane, so two bonded atoms may be printed a cell apart. The minima and saddles are r²SCAN+rVV10's.", "the path's start": "In63 1.54 2.61 16.26; O69 -0.17 6.64 17.00; O82 0.18 4.04 17.10; Ti105 -0.22 5.24 18.36; N107 -0.64 4.27 20.00; N116 -2.45 5.73 18.23; C124 2.04 5.81 20.41; N125 1.62 5.69 19.02; C126 2.54 6.42 18.16; H127 1.47 5.15 21.05; H128 3.11 5.55 20.51; H129 1.94 6.84 20.78; H130 2.34 6.22 17.11; H131 2.47 7.51 18.31; H132 3.58 6.13 18.37; O133 2.42 3.12 18.51; H134 2.05 4.03 18.76; H135 2.04 2.48 19.12", "saddle 1": "In63 1.55 2.61 16.30; O69 -0.16 6.64 17.00; O82 0.09 4.01 17.11; Ti105 -0.24 5.24 18.33; N107 -0.62 4.43 20.06; N116 -2.47 5.71 18.20; C124 2.13 5.89 20.23; N125 1.72 5.54 18.88; C126 2.60 6.20 17.91; H127 1.58 5.30 20.96; H128 3.21 5.70 20.37; H129 1.97 6.96 20.45; H130 2.44 5.81 16.91; H131 2.43 7.28 17.88; H132 3.66 6.03 18.16; O133 2.38 3.09 18.43; H134 2.05 4.11 18.71; H135 2.02 2.46 19.06", "saddle 2": "In63 1.53 2.67 16.35; O69 -0.04 6.66 16.92; O82 -0.13 4.04 16.96; Ti105 -0.02 5.24 18.24; N107 -0.22 4.66 20.09; N116 -2.24 5.65 18.20; C124 1.82 7.55 19.38; N125 1.92 6.24 18.74; C126 2.84 6.31 17.59; H127 1.24 7.49 20.30; H128 2.81 7.96 19.61; H129 1.32 8.24 18.69; H130 2.85 5.37 17.06; H131 2.51 7.11 16.93; H132 3.86 6.54 17.91; O133 2.00 3.56 18.27; H134 2.29 5.54 19.39; H135 2.02 2.85 18.91", "the path's end": "In63 1.53 2.76 16.29; O69 0.03 6.64 16.93; O82 -0.17 4.02 16.91; Ti105 0.08 5.20 18.23; N107 -0.16 4.48 20.03; N116 -2.21 5.58 18.19; C124 0.91 8.01 19.58; N125 1.53 6.73 19.24; C126 2.77 6.98 18.47; H127 -0.03 7.85 20.11; H128 1.57 8.63 20.21; H129 0.70 8.57 18.67; H130 3.34 6.06 18.36; H131 2.50 7.35 17.48; H132 3.39 7.74 18.96; O133 1.91 4.14 18.05; H134 1.78 6.25 20.10; H135 2.41 3.90 18.83"}, "notes_on_the_results": {"doubts": ["The path's start lies 0.70 eV above the adsorbed complex. No path up to it was converged, so a higher saddle may lie there. Or a much easier way may start from that complex.", "This path's product lies 0.7 eV above the lowest that was found in r²SCAN+rVV10, so the rise to it is this path's alone, and the step's may be far lower."]}, "run_times": ["search for the lowest product with the learned potential PET-MAD and D3(BJ), 2 runs (135 to 142 atoms): 715 to 1,067 s each on 16 vCPUs (AMD EPYC).", "first guesses at the step's saddles with the learned potential PET-MAD and D3(BJ), 2 runs (135 to 142 atoms): 510 to 661 s each on 16 vCPUs (AMD EPYC, Intel Xeon).", "relaxations with a learned potential, and not DFT, 3 runs (125 to 135 atoms): 28 to 58 s each on one shared H100.", "checks of the proposed structures with the learned potential PET-MAD and D3(BJ), 3 runs (135 to 142 atoms): 99 to 537 s each on 8 vCPUs (AMD EPYC).", "r²SCAN+rVV10 relaxation in our DFT code, with the learned potential PET-MAD choosing the steps, 15 runs (105 to 135 atoms): 46 to 296 s each on 16 vCPUs (AMD EPYC, Intel Xeon).", "r²SCAN+rVV10 single point in our DFT code, with a search for lower electronic states, 20 runs (105 to 135 atoms): 77 to 330 s each on 16 vCPUs (AMD EPYC, Intel Xeon).", "r²SCAN+rVV10 relaxation of a molecule in our DFT code, with the learned potential PET-MAD choosing the steps (37 atoms): 52 s on 16 vCPUs (AMD EPYC).", "r²SCAN+rVV10 single point of a molecule in our DFT code, with a search for lower electronic states (37 atoms): 44 s on 16 vCPUs (AMD EPYC).", "search for the step's paths with the learned potential PET-MAD and D3(BJ) (135 atoms): 7,552 s on 16 vCPUs (AMD EPYC).", "searches for saddles and their ends with a learned potential, and not DFT, 3 runs (135 atoms): 21 to 592 s each on one shared H100.", "turning groups about their bonds, with no energies: 4 s on 4 vCPUs (AMD EPYC).", "r²SCAN+rVV10 relaxation of a molecule in our DFT code, with the learned potential PET-MAD choosing the steps, 3 runs (3 to 10 atoms): 12 to 28 s each on 8 vCPUs (AMD EPYC, Intel Xeon).", "r²SCAN+rVV10 single point of a molecule in our DFT code, with a search for lower electronic states, 3 runs (3 to 10 atoms): 15 to 72 s each on 8 vCPUs (AMD EPYC, Intel Xeon).", "r²SCAN+rVV10 search for saddles and their ends in our DFT code, with the learned potential PET-MAD choosing the steps (135 atoms): 1,769 s on 16 vCPUs (AMD EPYC).", "rev-vdW-DF2 single point in our DFT code, with a search for lower electronic states, 3 runs (125 to 135 atoms): 52 to 320 s each on 16 vCPUs (AMD EPYC, Intel Xeon).", "RPBE single point in our DFT code, with a search for lower electronic states, 3 runs (125 to 135 atoms): 36 to 48 s each on 16 vCPUs (AMD EPYC).", "HSE06-D3(BJ) single point in our DFT code, with a search for lower electronic states, 3 runs (125 to 135 atoms): 16 to 17 s each on one H100.", "ωB97M-V single point in our DFT code, with a search for lower electronic states, 2 runs (125 to 135 atoms): 30 to 32 s each on one H100.", "rev-vdW-DF2 single point of a molecule in our DFT code, with a search for lower electronic states, 2 runs (3 to 10 atoms): 11 to 23 s each on 8 vCPUs (AMD EPYC).", "RPBE single point of a molecule in our DFT code, with a search for lower electronic states, 2 runs (3 to 10 atoms): 6 to 17 s each on 8 vCPUs (AMD EPYC).", "HSE06-D3(BJ) single point of a molecule in our DFT code, with a search for lower electronic states, 2 runs (3 to 10 atoms): 12 to 27 s each on 8 vCPUs (AMD EPYC).", "rev-vdW-DF2 single points on 5 structures in our DFT code, with a search for lower electronic states (135 atoms): 327 s on 16 vCPUs (AMD EPYC).", "RPBE single points on 5 structures in our DFT code, with a search for lower electronic states (135 atoms): 150 s on 16 vCPUs (AMD EPYC).", "HSE06-D3(BJ) single points on 5 structures in our DFT code, with a search for lower electronic states (135 atoms): 78 s on one H100.", "r²SCAN+rVV10 force constants by finite differences in our DFT code, 7 runs (125 to 135 atoms): 1,087 to 3,301 s each on 16 vCPUs (AMD EPYC, Intel Xeon).", "r²SCAN+rVV10 force constants by finite differences in our DFT code, 2 runs (3 to 10 atoms): 35 to 305 s each on 8 vCPUs (AMD EPYC)."]}